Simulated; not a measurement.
{"formula": "Bi2Te3", "space_group": "R-3m", "property": "sound speeds, the Debye temperature, and rough estimates of the thermal conductivity", "method": {"name": "Christoffel's equation for sound, starting from the crystal as relaxed in OFR2", "program": "VASP 6.6.1", "run_in": "OFR2", "by_quantity": ["Debye temperature, longitudinal speed of sound, transverse speed of sound: OFR2, from the elastic constants"], "in_general": "The elastic constants, from strained cells in the ground state's own method, give the speeds and the Debye temperature. Cahill's model gives the conductivity of a glass, and Slack's formula a rough one for the crystal, with no scattering calculated and the anharmonicity guessed from Poisson's ratio. In our test on 51 measured crystals, with r²SCAN's elastic constants, Slack's was typically off by a factor of 2.6, either way. The ground state's own program gives the stresses. Our own scripts fit the elastic constants to them, and apply the published formulas.", "caveats": ["OFR2 has no long-range dispersion forces, so any speed that rests on contacts between neutral layers, chains or molecules is unsure."]}, "notes": ["OFR2 has no long-range dispersion forces, so any speed that rests on contacts between neutral layers, chains or molecules is unsure."], "values": {"longitudinal_sound_speed_of_a_polycrystal_in_km/s": 2.36, "shear_sound_speed_of_a_polycrystal_in_km/s": 1.41, "Debye_mean_of_the_sound_speeds_in_km/s": 1.48, "highest_sound_speed_in_any_direction_in_km/s": 2.98, "lowest_sound_speed_in_any_direction_in_km/s": 1.1, "acoustic_impedance_of_a_polycrystal_in_MRayl": 18.0, "Debye_temperature_from_the_elastic_constants_in_K": 135, "least_lattice_thermal_conductivity_at_300_K_by_Cahill's_model_in_W/(m_K)": 0.27, "lattice_thermal_conductivity_at_300_K_by_Slack's_formula_in_W/(m_K)": 2.5}, "structure": {"cell": {"a": 4.372, "c": 31.583}, "sites": [["Bi", "6c", 0, 0, 0.3975], ["Te", "3a", 0, 0, 0], ["Te", "6c", 0, 0, 0.2152]], "relaxed_in": "OFR2", "starting_structure": "a measured one from the Crystallography Open Database"}, "notes_on_the_results": {"notes": ["Sound, from the elastic constants by VASP's OFR2: in a polycrystal 2.36 km/s lengthwise and 1.41 in shear, from a bulk modulus of 22.3 GPa, a shear modulus of 15.1 GPa and a density of 7.63 g/cm³. Its acoustic impedance is 18.0 MRayl.", "The three waves' speeds in km/s are 2.89, 1.90 and 1.14 along a; 1.64, 1.35 and 1.35 along c. Over all directions they range from 1.10 to 2.98.", "Debye temperature: 135 K, from a mean speed of 1.48 km/s, which is over the single crystal's directions and weights the slowest waves most.", "Cahill's model gives 0.27 W/(m K) at 300 K for the conductivity that its lattice would have as a glass, which is roughly the least that it could have.", "Slack's formula gives 2.5 W/(m K) at 300 K, for 5 atoms in the primitive cell and a Grüneisen parameter of 1.38, which is only guessed from Poisson's ratio, 0.22. No scattering of phonons was calculated."]}, "run_times": {"this_calculation": ["The learned potential PET-OMat, finite-difference Hessian to precondition DFT's relaxation, 5 runs (5 atoms): 9 to 12 s each on 4 vCPUs (AMD EPYC), summing to 54 s.", "VASP, OFR2 relaxation in a fixed cell for the elastic constants, 5 runs (5 atoms, 392 k-points, 3 steps): 3.7 to 9.4 min each on 16 vCPUs, summing to 32 min.", "VASP, OFR2 single point for the elastic constants (5 atoms, 392 k-points): 2.7 min on 4 vCPUs (Intel Xeon).", "Together these used 8.9 vCPU-hours."]}}